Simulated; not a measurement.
{"formula": "Ti3Mn2", "space_group": "P4/mmm", "property": "electric field gradients and quadrupole couplings", "method": {"name": "r²SCAN", "program": "dft", "known_error": "In our tests on 74 crystals, none a known magnet or with a U, 83 quadrupole couplings lay typically 10% from the measured ones, but small ones can be far off, and in four salts with nearly degenerate d orbitals Fe's Mössbauer splittings were mostly 1.6 to 3 times too large."}, "notes": ["The gradients are for atoms at rest. Vzz is the tensor's principal value of largest size. A coupling is the size of eQVzz/h, for the isotope's tabulated quadrupole moment Q (Stone, IAEA, INDC(NDS)-0833, 2021). A site's number counts its element's sites in the structure's order.", "The gradients are those of the magnetic state, whose order, uneven filling of the orbitals or slight distortion can give a site a gradient or an asymmetry that the structure's symmetry forbids. Where it makes a site's atoms differ, the largest is given. An NQR line leaves out the hyperfine field of that order, which would split it.", "The remaining notes are on the crystal's structure and ground state.", "r²SCAN can give a metal moments that are too large, or that the real one lacks, and can choose the wrong order."], "caution": "Some of these results are doubtful; see the notes after them.", "values": {"sites": {"Ti1": {"Vzz_1e21_V_per_m2": 0.44, "asymmetry": 0.0, "isotope": "49Ti", "quadrupole_coupling_size_MHz": 2.63, "highest_NQR_line_MHz": 0.564}, "Ti2": {"Vzz_1e21_V_per_m2": 0.5, "asymmetry": 0.0, "isotope": "49Ti", "quadrupole_coupling_size_MHz": 2.96, "highest_NQR_line_MHz": 0.634}, "Ti3": {"Vzz_1e21_V_per_m2": -0.26, "asymmetry": 0.0, "isotope": "49Ti", "quadrupole_coupling_size_MHz": 1.58, "highest_NQR_line_MHz": 0.338}, "Ti4": {"Vzz_1e21_V_per_m2": 0.82, "asymmetry": 0.0, "isotope": "49Ti", "quadrupole_coupling_size_MHz": 4.92, "highest_NQR_line_MHz": 1.05}, "Mn1": {"Vzz_1e21_V_per_m2": -0.34, "asymmetry": 0.0, "Vzz_axis": "along c", "isotope": "55Mn", "quadrupole_coupling_size_MHz": 2.68, "highest_NQR_line_MHz": 0.804}, "Mn2": {"Vzz_1e21_V_per_m2": 1.1, "asymmetry": 0.0, "Vzz_axis": "along c", "isotope": "55Mn", "quadrupole_coupling_size_MHz": 8.78, "highest_NQR_line_MHz": 2.63}}}, "structure": {"cell": {"a": 3.023, "c": 15.771}, "sites": [["Ti", "1a", 0, 0, 0], ["Ti", "1d", 0.5, 0.5, 0.5], ["Ti", "2g", 0, 0, 0.1947], ["Ti", "2g", 0, 0, 0.3788], ["Mn", "2h", 0.5, 0.5, 0.0956], ["Mn", "2h", 0.5, 0.5, 0.2882]], "relaxed_in": "r²SCAN", "starting_structure": "a calculated one from the Alexandria database"}, "ground_state": {"method": "r²SCAN", "program": "dft", "energy_above_hull_meV_per_atom": 25, "magnetic_order": "ferrimagnetic"}, "notes_on_the_results": {"notes": ["By Löwdin's projections, Mn1's d orbitals hold 5.90 electrons, and dxy + dx²−y² − (dxz + dyz)/2 − dz² is −0.01, with z along the axis of Vzz; Mn2's d orbitals hold 6.00 electrons, and dxy + dx²−y² − (dxz + dyz)/2 − dz² is +0.01, with z along the axis of Vzz. These counts move charge from anions to cations, so they compare only between sites with like neighbours, and to about 0.03 electron. A positive imbalance makes Vzz more positive, but uneven p orbitals, which aren't counted, often outweigh it.", "At Ti1, Ti2, Ti3 and Ti4, a coarser mesh of k-points may change the gradient by up to a quarter, or by 0.04 × 10²¹ V/m² where it is small."]}, "run_times": {"this_property": ["r²SCAN single point with electric field gradients, 2 runs (10 atoms, spin-polarised): 58 s (1,350 k-points) and 1.8 min (2,888 k-points) on 16 vCPUs (AMD EPYC).", "r²SCAN single point (10 atoms, 576 k-points, spin-polarised): 96 s on 4 vCPUs (AMD EPYC).", "Together these used 51 vCPU-minutes."]}}